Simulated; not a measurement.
{"formula": "Ba3Sr4In4", "space_group": "Immm", "property": "magnetic ground state among collinear orders", "method": {"name": "r²SCAN", "program": "dft", "known_error": "On metals with no moment on V to Ni or in an f shell in our tests, it told rightly whether a magnet has a net moment or is an antiferromagnet in 4 of 7, gave moments to 7 of 18 that have no magnetic order, and made weak magnets' moments several times too large. Its competing phases and elements may have used any of our builds. Put on one zero, their energies agreed within 0.13 meV per atom in nine of ten, but about one magnetic run in fifty ended in another state."}, "notes": ["The moments are spins alone, and a site's is that within a sphere whose radius is about 0.4 of its atom's shortest bond.", "A label such as Ba1 counts that element's sites, in the structure's order.", "The polarisation is averaged over about 0.1 eV."], "caution": "Some of these results are doubtful; see the notes after them.", "values": {"magnetic_order": "ferrimagnetic", "kind_of_order_is_decided_in_this_method": false, "net_moment_μB_per_formula_unit": 0.33, "magnetisation_T": 0.008, "site_moments_μB": {"Ba1": 0.05, "Ba2": 0.07, "In1": 0.03, "In2": -0.11}, "spin_polarisation_at_fermi_level_percent": 30, "list_of_orders": [{"order": "weak moments", "energy_meV_per_magnetic_atom": 0}, {"order": "no moments", "energy_meV_per_magnetic_atom": 14.3}]}, "structure": {"cell": {"a": 5.781, "b": 8.656, "c": 18.703}, "sites": [["Ba", "2a", 0, 0, 0], ["Ba", "4j", 0.5, 0, 0.3903], ["Sr", "8l", 0, 0.2826, 0.3255], ["In", "4h", 0, 0.1626, 0.5], ["In", "4i", 0, 0, 0.2001]], "relaxed_in": "r²SCAN", "starting_structure": "a calculated one from the Alexandria database"}, "ground_state": {"method": "r²SCAN", "program": "dft", "energy_above_hull_meV_per_atom": 48}, "notes_on_the_results": {"notes": ["By their coarse meshes of k-points, the list's energies can be several meV off.", "The magnetic order is undecided, since a rougher run with opposed spins, which are slight within the atomic spheres, ended near or below parallel spins and wasn't followed up. The values are for the lowest of the other states. Spins are parallel out to 4.10 Å, and opposed in all of the Ba2–In2 pairs at 4.58 Å and in all at 4.65 Å. DFT often gives a metal weak moments that the real one lacks, so this one's may not be real.", "No state is clearly lower than this one, of those found from seven collinear starts. The list's distances and energies, per magnetic atom, are from rougher runs with fewer k-points, on the structure relaxed from parallel spins. With the two compared states relaxed and with the full k-points, the best other state whose large spins aren't parallel, which has no moments, lies 12.6 meV per magnetic atom higher. One rougher run, whose opposed spins are slight within the atomic spheres, ended 0.6 meV per magnetic atom below parallel spins, and isn't counted among the other states. So parallel spins may lead by less or not at all. The atoms that count as magnetic here are 2/3 of the Ba and half of the In."]}}